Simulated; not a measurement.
{"formula": "Rb4MnPu3S8", "space_group": "R-3m", "property": "magnetic ground state among collinear orders", "method": {"name": "r²SCAN+rVV10", "program": "dft", "known_error": "On compounds of Ce, Yb and the actinides in our tests, it told rightly whether a magnet has a net moment or is an antiferromagnet in 29 of 41, and gave moments to 30 of 43 that have no magnetic order."}, "notes": ["The moments are spins alone, and a site's is that within a sphere whose radius is about 0.4 of its atom's shortest bond.", "A label such as S1 counts that element's sites, in the structure's order.", "The values with spin–orbit coupling rest on a further run, with no atom moved and the spins started along c. All the others leave it out. A small change in an actinide's spin doesn't show that the coupling matters little.", "The polarisation is averaged over about 0.1 eV.", "A partly filled 5f shell has several states in r²SCAN, and a calculation can end in one that is up to 0.1 eV per atom above the lowest, with another gap and another ranking of the magnetic orders.", "The moments on plutonium are the spins alone, without the orbital moment, which opposes the spin and is usually as large or larger. The real moments on plutonium, and their order, may be quite different, or they may vanish. With five 5f electrons plutonium's real moment is about 1 μB at most, and with six it is zero, so a larger spin here doesn't mean a larger real moment.", "Without a U, r²SCAN+rVV10 can turn an insulating sulfide or selenide with moments into a metal, as r²SCAN did GaV₄S₈ in our tests, though most such metals had no gap in HSE06 either.", "r²SCAN+rVV10 can give a metal moments that are too large, or that the real one lacks, and can choose the wrong order."], "caution": "Some of these results are doubtful; see the notes after them.", "values": {"magnetic_order": "ferrimagnetic", "kind_of_order_is_decided_in_this_method": true, "net_moment_μB_per_formula_unit": 9.0, "magnetisation_T": 0.24, "site_moments_μB": {"Mn": -4.46, "Pu": 4.49, "S1": -0.08, "S2": -0.09}, "spin_polarisation_at_fermi_level_percent": 100, "whole_band_gap_of_the_insulating_spin_eV": 2.34, "with_spin_orbit": {"sizes_of_spin_moments_μB": {"Mn": 4.46, "Pu": 4.3}, "net_spin_moment_μB_per_formula_unit": 8.56}, "without_it_on_the_same_k_points": {"sizes_of_spin_moments_μB": {"Mn": 4.46, "Pu": 4.49}, "net_spin_moment_μB_per_formula_unit": 9.0}, "list_of_orders": [{"order": "spins opposed in all of the Mn–Pu pairs at 4.06 Å and none at 7.92 Å", "energy_meV_per_magnetic_atom": -4.5}, {"order": "the ground state's order (spins opposed in all of the Mn–Pu pairs at 4.06 Å and all at 7.92 Å)", "energy_meV_per_magnetic_atom": -4.5}, {"order": "parallel spins", "energy_meV_per_magnetic_atom": 0}, {"order": "spins opposed in none of the Mn–Pu pairs at 4.06 Å and all at 7.92 Å", "energy_meV_per_magnetic_atom": 0.0}]}, "structure": {"cell": {"a": 8.118, "c": 22.687}, "sites": [["Rb", "3a", 0, 0, 0], ["Rb", "9e", 0.5, 0, 0], ["Mn", "3b", 0, 0, 0.5], ["Pu", "9d", 0.5, 0, 0.5], ["S", "6c", 0, 0, 0.2328], ["S", "18h", 0.1628, 0.8372, 0.5629]], "relaxed_in": "r²SCAN+rVV10", "starting_structure": "a calculated one from the Alexandria database"}, "ground_state": {"method": "r²SCAN+rVV10", "program": "dft", "energy_above_hull_meV_per_atom": 21}, "notes_on_the_results": {"notes": ["By their coarse meshes of k-points, the list's energies can be several meV off.", "Spins are opposed in all of the Mn–Pu pairs at 4.06 Å and in none of the Pu–Pu pairs at 4.06 Å.", "This is the lowest state found from 14 collinear starts. The list's distances and energies, per Mn or Pu atom, are from rougher runs with fewer k-points, on the structure relaxed from parallel spins. With the full k-points, and relaxed only where that promised a gain, this state lies 4.4 meV per Mn or Pu atom below parallel spins. Relaxing this order promised next to no gain, so its structure is the one to which the parallel start relaxed. The order that is lowest in the list ends 36 meV per Mn or Pu atom above this one. The list leaves out further states, from +14.6 up.", "The Mn ions lie on a symmetry axis and, by a rough count from the net moment, may have their d level partly filled. Uniform strains that split it led to no clearly lower state, but no run started from a Jahn–Teller distortion that alternates from ion to ion. So r²SCAN+rVV10 could have missed a gap that needs such a distortion, or an order of the orbitals or charges.", "The ground state's Fermi level lies less than 0.1 eV below a gap of about 0.4 eV, with 1 hole between them for every 16 atoms. It is a half-metal, with its gap in the minority spin. r²SCAN puts the filled 5f levels of plutonium too high and the empty ones too low, which can close a gap, and then makes its magnetic order and spin polarisation unreliable.", "Spin–orbit coupling takes the ground state's density of states at the Fermi level from 0.54 to 0.66 per eV per atom."]}}